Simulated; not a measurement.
{"formula": "Ag2Ga2Te3Se", "space_group": "C2", "property": "point defect", "of": {"defect": "Ag vacancy"}, "method": {"name": "HSE06 supercell at one k-point, with the atoms held where r²SCAN+rVV10 left them after a search in PBEsol, and corrected for its size", "program": "VASP 6.6.1, with our DFT code for the band gap and the permittivities, and pydefect 0.10.1 for the correction", "known_error": "This sort of defect wasn't checked systematically, but donors' levels deeper than 0.1 eV were 0.3 eV from measured ones on average, and anion vacancies' 0.5 eV."}, "notes": ["Charges from +1 to −1 were calculated, in a supercell of 48 atoms whose images lie 11.6 Å apart. There, at one mean-value k-point, away from Γ, VASP relaxed six defect structures with PBEsol, and then, with r²SCAN+rVV10, the best at each charge that the defect held. A relaxation stops, often at its first step in the second functional, once it is predicted to gain under 4 meV more in the first or 8 meV in the second, and that gain is counted. One that runs out of steps may have up to 50 meV left. The size correction (after Kumagai and Oba) uses a static permittivity of 11.6 to 12.0 by axis.", "A shallow level's depth isn't the hybrid's own, since the model takes its mass and permittivity from the study in r²SCAN.", "The remaining notes are on the crystal's structure and ground state.", "r²SCAN+rVV10 puts Cu's and Ag's filled d levels too high, so such a compound's gap is typically 0.6 to 1.1 eV too narrow, and can close.", "With spin–orbit coupling a gap in r²SCAN+rVV10 is usually too narrow, so it needn't be nearer the real one than the gap without."], "caution": "Some of these results are doubtful; see the notes after them.", "values": {"host_band_gap_eV": 1.26, "stable_charges": [0, -1], "transition_levels": [{"charges": "0/-1", "above_valence_band_eV": 0.03, "below_conduction_band_eV": 1.23, "kind": "shallow acceptor"}]}, "structure": {"cell": {"a": 13.197, "b": 6.291, "c": 6.198, "beta": 117.02}, "sites": [["Ag", "4c", 0.1179, 0, 0.857], ["Ga", "4c", 0.1218, 0.4778, 0.3822], ["Te", "2a", 0, 0.7118, 0], ["Te", "4c", 0.2499, 0.7345, 0.7341], ["Se", "2b", 0, 0.2663, 0.5]], "relaxed_in": "r²SCAN+rVV10", "starting_structure": "a calculated one from the Open Quantum Materials Database"}, "ground_state": {"method": "r²SCAN+rVV10", "program": "our DFT code", "energy_above_hull_meV_per_atom": 9, "magnetic_order": "none"}, "notes_on_the_results": {"notes": ["VASP then ran HSE06 on two of the defect's structures and on the perfect cell, with the atoms held. Those are the states that were stable in r²SCAN or might become so, and the hybrid hasn't tested any other charge. The valence-band top is the perfect cell's highest level, moved by r²SCAN's step from its k-point to the true top, and the gap of 1.3 eV is HSE06's by our DFT code. These values leave out spin–orbit coupling, which narrows the ground state's gap by 0.14 eV.", "As the Fermi level rises through the gap, the defect's charge goes from 0 to −1. (0/−1) is shallow: no deeper state of its hole was found, and a hydrogen-like model with a calculated band mass of 0.3 free-electron masses binds it by roughly 0.03 eV. No positive state was found to be stable in the gap.", "Counting from the valence-band top, the study from r²SCAN+rVV10's energies, in the same gap, has (0/−1) shallow, about 0.03 eV from the valence-band top by a hydrogen-like model.", "At a charge of −1, its nearest Se (at first 2.65 Å away) moves about 0.2 Å inwards, and its 3 nearest Te (at first 2.76 to 2.78 Å away) move about 0.25 Å inwards.", "In HSE06 some of the charge is in a band at a charge of 0, so that state is left out.", "These further numbers aren't settled. A state at a charge of 0 isn't counted, since some of the charge is in a band. If it is counted, then by HSE06's own states, at 0 and −1, (0/−1) lies 0.01 eV above the valence-band top. The energy of so spread a hole depends on the cell. At its one k-point, the perfect crystal's highest filled level lies 0.18 eV below the valence-band top, and the hole gains up to 0.10 eV by exchange with itself."]}, "run_times": {"this_property": ["Our DFT code, r²SCAN single point, 2 runs (8 atoms): 12 s (48 k-points) and 27 s (180 k-points) on 4 vCPUs (AMD EPYC).", "Our DFT code, r²SCAN single point with band energies (8 atoms, 120 k-points, bands at 157 k-points): 16 s on 16 vCPUs (AMD EPYC).", "Our DFT code, r²SCAN single point with band energies, 2 runs (8 atoms): 22 s (120 k-points, bands at 5 k-points) and 23 s (75 k-points, bands at 4 k-points) on 4 vCPUs (AMD EPYC).", "Our DFT code, HSE06 single point with band energies (8 atoms, 75 k-points, bands at 1 k-point): 2.2 min on 16 vCPUs (AMD EPYC).", "Our DFT code, HSE06 single point (8 atoms, 75 k-points): 2.1 min on 16 vCPUs (AMD EPYC).", "Our DFT code, r²SCAN DFPT Γ-point phonons, permittivity and Born charges with their ground state (8 atoms, 180 k-points, further k-points of its own for the field's response): 4.6 min on 16 vCPUs (AMD EPYC).", "pydefect, finite-size charge corrections, 6 runs: 2 s each on 4 vCPUs, summing to 12 s.", "Its runs, timed or not, include those on the perfect crystal, and the semilocal search for the defect's structures."]}}